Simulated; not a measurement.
{"material": "Si₀.₀₃₁₂₅Ge₀.₉₆₈₇₅/ZnS₀.₃₇₅Se₀.₆₂₅ on Ge(110)", "family": "junctions between semiconductors of different families", "design": {"substrate": "Ge", "face": "110", "first": "Si0.03125Ge0.96875", "second": "ZnS0.375Se0.625"}, "junction": "Si₀.₀₃₁₂₅Ge₀.₉₆₈₇₅/ZnS₀.₃₇₅Se₀.₆₂₅ on Ge(110)", "substrate": "Ge", "face": "110", "method": "VASP. Each layer is strained to the substrate's lattice and relaxed in r²SCAN+rVV10. Its band edges are HSE06's, plus the shift that spin–orbit coupling gives the valence edge in r²SCAN. A superlattice of the two, relaxed in r²SCAN, lines them up. An alloy's conduction edge is the centre of its lowest unfolded valley. Its valence edge comes from the centre of its cell's three top levels, split again by the standard three-band formula, with its parents' calculated splitting under this strain and the cell's own strength of spin–orbit coupling.", "check_against_measurements": {"summary": "Against 14 measured junctions between families, the barrier for holes missed by 0.38 eV on average and by up to 0.75. Ten have germanium or its tin alloy as one side, six of them from one laboratory, and all ten steps came out too large in size. Only two join a III–V to a II–VI, and both came out about 0.2 eV too small. The other two, with silicon and copper chloride, came out 0.6 eV too small, and silicon-rich layers were left out of these rules after that was seen. Ten were measured on (001), where the offset depends on the interface's make-up, and all were calculated on (110). Barriers for electrons missed by 0.34 on average, their changes were no better than predicting none, and the gaps weren't scored.", "properties": {"barrier for holes": {"bar": "missed, with values 0.38 eV off on average against a bar of 0.34, though its error in a change is 0.17 where predicting no change has 0.49", "least_change_taken_as_resolved": "0.65 eV"}}, "failed": {"barrier for electrons": "an error in a change of 0.34 eV, against a bar of 0.17 and 0.33 for predicting no change"}}, "limits": "The atoms are at rest and the interfaces abrupt. Each layer is taken as coherent and uniform, whether or not it could be grown so. This method's gaps are mostly too small, by up to about 0.3 eV in cubic III–V compounds, 0.5 in cubic II–VI ones and 0.9 in ZnO, so it can close a narrow gap that is really open. Real interfaces between families mix and dope each other, which is left out. Against the centre of the top levels in cells of 256 atoms, in r²SCAN without spin–orbit coupling, an alloy's valence edge was mostly within 0.04 eV, but up to 0.12 too low in alloys of very unlike anions, whose highest, partly localised level lay up to 0.18 above it. The small cell also mixes the valleys, so the conduction edge can lie 0.3 eV above the cell's lowest level, and is then uncertain by about 0.1.", "definition": "A barrier is the step in energy that a carrier meets in passing from the first layer into the second, as the mean of the superlattice's two interfaces. For electrons it is the second layer's conduction edge less the first's, and for holes the first layer's valence edge less the second's.", "barriers_eV": {"HSE06": {"electrons": -0.004, "holes": 1.655}, "HSE06 with spin–orbit coupling": {"electrons": -0.004, "holes": 1.689}}, "alignment_as_calculated": "of type II, with electrons in the second layer and holes in the first, whose edges lie 0.72 eV apart, though its smaller barrier is near enough to zero for the method's error to change the type", "first_layer": {"material": "Si0.03125Ge0.96875", "cell": "one special quasirandom structure of 32 atoms", "unstrained_a_by_Vegards_law_A": 5.643, "mean_strain_in_plane_percent": 0.12, "strain_along_growth_axis_percent": -0.03, "mean_tensile_stress_in_plane_GPa": 0.3, "mean_bond_lengths_A": {"Ge–Ge": 2.448, "Si–Ge": 2.41}, "band_gap_eV": {"HSE06": 0.812, "HSE06 with spin–orbit coupling": 0.724}, "HSE06_valleys_above_conduction_edge_eV": {"L": [0.0, 0.0, 0.02, 0.02], "Γ": [0.15], "Δ": [0.22, 0.22, 0.22], "X": [0.4, 0.4, 0.39]}, "splitting_of_top_two_valence_bands_from_its_parents_under_this_strain_eV": 0.01, "small_cells_own_highest_level_above_the_valence_edge_eV": -0.0, "structure_before_relaxing": {"cell_A": [[7.99, 0.0, 0.0], [0.0, 11.3, 0.0], [0.0, 0.0, 7.974]], "symbols": ["Si", "Ge", "Ge", "Ge", "Ge", "Ge", "Ge", "Ge", "Ge", "Ge", "Ge", "Ge", "Ge", "Ge", "Ge", "Ge", "Ge", "Ge", "Ge", "Ge", "Ge", "Ge", "Ge", "Ge", "Ge", "Ge", "Ge", "Ge", "Ge", "Ge", "Ge", "Ge"], "positions_A": [[0.0, 0.0, 0.997], [0.0, 1.412, 2.99], [1.998, 2.825, 2.99], [1.998, 4.238, 0.997], [0.0, 0.0, 4.984], [0.0, 1.412, 6.978], [1.998, 2.825, 6.978], [1.998, 4.238, 4.984], [0.0, 5.65, 0.997], [0.0, 7.062, 2.99], [1.998, 8.475, 2.99], [1.998, 9.888, 0.997], [0.0, 5.65, 4.984], [0.0, 7.062, 6.978], [1.998, 8.475, 6.978], [1.998, 9.888, 4.984], [3.995, 0.0, 0.997], [3.995, 1.412, 2.99], [5.993, 2.825, 2.99], [5.993, 4.238, 0.997], [3.995, 0.0, 4.984], [3.995, 1.412, 6.978], [5.993, 2.825, 6.978], [5.993, 4.238, 4.984], [3.995, 5.65, 0.997], [3.995, 7.062, 2.99], [5.993, 8.475, 2.99], [5.993, 9.888, 0.997], [3.995, 5.65, 4.984], [3.995, 7.062, 6.978], [5.993, 8.475, 6.978], [5.993, 9.888, 4.984]]}, "structure_after_relaxing": {"cell_A": [[7.99, 0.0, 0.0], [0.0, 11.3, 0.0], [0.0, 0.0, 7.978]], "symbols": ["Si", "Ge", "Ge", "Ge", "Ge", "Ge", "Ge", "Ge", "Ge", "Ge", "Ge", "Ge", "Ge", "Ge", "Ge", "Ge", "Ge", "Ge", "Ge", "Ge", "Ge", "Ge", "Ge", "Ge", "Ge", "Ge", "Ge", "Ge", "Ge", "Ge", "Ge", "Ge"], "positions_A": [[-0.0, -0.001, 0.997], [0.0, 1.39, 2.965], [1.993, 2.818, 2.988], [1.998, 4.238, 0.997], [0.0, -0.001, 4.986], [-0.0, 1.39, 7.008], [1.993, 2.818, 6.985], [1.993, 4.231, 4.986], [0.0, 5.649, 0.997], [0.0, 7.063, 2.992], [1.993, 8.481, 2.988], [1.971, 9.91, 0.997], [0.0, 5.649, 4.986], [0.0, 7.063, 6.981], [1.993, 8.481, 6.985], [1.997, 9.888, 4.986], [3.995, -0.0, 0.997], [3.995, 1.414, 2.991], [5.997, 2.818, 2.988], [5.993, 4.238, 0.997], [3.995, -0.0, 4.986], [3.995, 1.414, 6.981], [5.997, 2.818, 6.985], [5.998, 4.231, 4.986], [3.995, 5.65, 0.997], [3.995, 7.07, 2.987], [5.997, 8.481, 2.988], [6.02, 9.91, 0.997], [3.995, 5.649, 4.986], [3.995, 7.07, 6.985], [5.997, 8.481, 6.985], [5.993, 9.888, 4.986]]}}, "second_layer": {"material": "ZnS0.375Se0.625", "cell": "one special quasirandom structure of 32 atoms", "unstrained_a_by_Vegards_law_A": 5.544, "mean_strain_in_plane_percent": 1.91, "strain_along_growth_axis_percent": -1.38, "mean_tensile_stress_in_plane_GPa": 2.6, "mean_bond_lengths_A": {"Zn–S": 2.364, "Zn–Se": 2.456}, "band_gap_eV": {"HSE06": 2.463, "HSE06 with spin–orbit coupling": 2.409}, "HSE06_valleys_above_conduction_edge_eV": {"Γ": [0.0], "L": [1.16, 1.17, 1.4, 1.4], "X": [1.37, 1.37, 1.37], "Δ": [1.5, 1.5, 1.49]}, "splitting_of_top_two_valence_bands_from_its_parents_under_this_strain_eV": 0.147, "small_cells_own_highest_level_above_the_valence_edge_eV": 0.007, "structure_before_relaxing": {"cell_A": [[7.99, 0.0, 0.0], [0.0, 11.3, 0.0], [0.0, 0.0, 7.752]], "symbols": ["Zn", "S", "Zn", "S", "Zn", "Se", "Zn", "S", "Zn", "Se", "Zn", "Se", "Zn", "Se", "Zn", "S", "Zn", "S", "Zn", "Se", "Zn", "Se", "Zn", "S", "Zn", "Se", "Zn", "Se", "Zn", "Se", "Zn", "Se"], "positions_A": [[0.0, 0.0, 0.969], [0.0, 1.412, 2.907], [1.998, 2.825, 2.907], [1.998, 4.238, 0.969], [0.0, 0.0, 4.845], [0.0, 1.412, 6.783], [1.998, 2.825, 6.783], [1.998, 4.238, 4.845], [0.0, 5.65, 0.969], [0.0, 7.062, 2.907], [1.998, 8.475, 2.907], [1.998, 9.888, 0.969], [0.0, 5.65, 4.845], [0.0, 7.062, 6.783], [1.998, 8.475, 6.783], [1.998, 9.888, 4.845], [3.995, 0.0, 0.969], [3.995, 1.412, 2.907], [5.993, 2.825, 2.907], [5.993, 4.238, 0.969], [3.995, 0.0, 4.845], [3.995, 1.412, 6.783], [5.993, 2.825, 6.783], [5.993, 4.238, 4.845], [3.995, 5.65, 0.969], [3.995, 7.062, 2.907], [5.993, 8.475, 2.907], [5.993, 9.888, 0.969], [3.995, 5.65, 4.845], [3.995, 7.062, 6.783], [5.993, 8.475, 6.783], [5.993, 9.888, 4.845]]}, "structure_after_relaxing": {"cell_A": [[7.99, 0.0, 0.0], [0.0, 11.3, 0.0], [0.0, 0.0, 7.732]], "symbols": ["Zn", "S", "Zn", "S", "Zn", "Se", "Zn", "S", "Zn", "Se", "Zn", "Se", "Zn", "Se", "Zn", "S", "Zn", "S", "Zn", "Se", "Zn", "Se", "Zn", "S", "Zn", "Se", "Zn", "Se", "Zn", "Se", "Zn", "Se"], "positions_A": [[0.004, 0.076, 1.035], [0.02, 1.467, 2.923], [1.998, 2.81, 2.907], [1.998, 4.209, 0.992], [0.072, 0.006, 4.768], [0.021, 1.459, 6.746], [1.998, 2.915, 6.762], [1.998, 4.217, 4.81], [0.074, 5.575, 0.976], [0.021, 7.042, 2.92], [1.998, 8.501, 2.966], [1.998, 9.935, 0.98], [0.002, 5.512, 4.825], [0.021, 7.04, 6.746], [1.998, 8.523, 6.693], [1.998, 9.937, 4.813], [3.991, 0.076, 1.035], [3.975, 1.467, 2.923], [5.993, 2.747, 2.962], [5.993, 4.219, 0.987], [3.923, 0.006, 4.768], [3.974, 1.459, 6.746], [5.993, 2.848, 6.694], [5.993, 4.217, 4.804], [3.921, 5.575, 0.976], [3.974, 7.042, 2.92], [5.993, 8.431, 2.902], [5.993, 9.94, 0.983], [3.993, 5.512, 4.825], [3.974, 7.04, 6.746], [5.993, 8.455, 6.764], [5.993, 9.942, 4.817]]}}, "superlattice_before_relaxing": {"cell_A": [[7.99, 0.0, 0.0], [0.0, 11.3, 0.0], [0.0, 0.0, 31.42]], "symbols": ["Si", "Ge", "Ge", "Ge", "Ge", "Ge", "Ge", "Ge", "Ge", "Ge", "Ge", "Ge", "Ge", "Ge", "Ge", "Ge", "Ge", "Ge", "Ge", "Ge", "Ge", "Ge", "Ge", "Ge", "Ge", "Ge", "Ge", "Ge", "Ge", "Ge", "Ge", "Ge", "Si", "Ge", "Ge", "Ge", "Ge", "Ge", "Ge", "Ge", "Ge", "Ge", "Ge", "Ge", "Ge", "Ge", "Ge", "Ge", "Ge", "Ge", "Ge", "Ge", "Ge", "Ge", "Ge", "Ge", "Ge", "Ge", "Ge", "Ge", "Ge", "Ge", "Ge", "Ge", "Zn", "S", "Zn", "S", "Zn", "Se", "Zn", "S", "Zn", "Se", "Zn", "Se", "Zn", "Se", "Zn", "S", "Zn", "S", "Zn", "Se", "Zn", "Se", "Zn", "S", "Zn", "Se", "Zn", "Se", "Zn", "Se", "Zn", "Se", "Zn", "S", "Zn", "S", "Zn", "Se", "Zn", "S", "Zn", "Se", "Zn", "Se", "Zn", "Se", "Zn", "S", "Zn", "S", "Zn", "Se", "Zn", "Se", "Zn", "S", "Zn", "Se", "Zn", "Se", "Zn", "Se", "Zn", "Se"], "positions_A": [[7.99, 11.299, 0.997], [0.0, 1.39, 2.965], [1.993, 2.818, 2.988], [1.998, 4.238, 0.997], [0.0, 11.299, 4.986], [0.0, 1.39, 7.008], [1.993, 2.818, 6.985], [1.993, 4.231, 4.986], [0.0, 5.649, 0.997], [0.0, 7.063, 2.992], [1.993, 8.481, 2.988], [1.971, 9.91, 0.997], [0.0, 5.649, 4.986], [0.0, 7.063, 6.981], [1.993, 8.481, 6.985], [1.997, 9.888, 4.986], [3.995, 11.3, 0.997], [3.995, 1.414, 2.991], [5.997, 2.818, 2.988], [5.993, 4.238, 0.997], [3.995, 11.3, 4.986], [3.995, 1.414, 6.981], [5.997, 2.818, 6.985], [5.998, 4.231, 4.986], [3.995, 5.65, 0.997], [3.995, 7.07, 2.987], [5.997, 8.481, 2.988], [6.02, 9.91, 0.997], [3.995, 5.649, 4.986], [3.995, 7.07, 6.985], [5.997, 8.481, 6.985], [5.993, 9.888, 4.986], [7.99, 11.299, 8.975], [0.0, 1.39, 10.943], [1.993, 2.818, 10.966], [1.998, 4.238, 8.975], [0.0, 11.299, 12.964], [0.0, 1.39, 14.986], [1.993, 2.818, 14.963], [1.993, 4.231, 12.964], [0.0, 5.649, 8.975], [0.0, 7.063, 10.97], [1.993, 8.481, 10.966], [1.971, 9.91, 8.975], [0.0, 5.649, 12.964], [0.0, 7.063, 14.959], [1.993, 8.481, 14.963], [1.997, 9.888, 12.964], [3.995, 11.3, 8.975], [3.995, 1.414, 10.969], [5.997, 2.818, 10.966], [5.993, 4.238, 8.975], [3.995, 11.3, 12.964], [3.995, 1.414, 14.959], [5.997, 2.818, 14.963], [5.998, 4.231, 12.964], [3.995, 5.65, 8.975], [3.995, 7.07, 10.965], [5.997, 8.481, 10.966], [6.02, 9.91, 8.975], [3.995, 5.649, 12.964], [3.995, 7.07, 14.963], [5.997, 8.481, 14.963], [5.993, 9.888, 12.964], [0.004, 0.076, 16.991], [0.02, 1.467, 18.879], [1.998, 2.81, 18.863], [1.998, 4.209, 16.948], [0.072, 0.006, 20.724], [0.021, 1.459, 22.702], [1.998, 2.915, 22.718], [1.998, 4.217, 20.766], [0.074, 5.575, 16.931], [0.021, 7.042, 18.876], [1.998, 8.501, 18.921], [1.998, 9.935, 16.936], [0.002, 5.512, 20.78], [0.021, 7.04, 22.702], [1.998, 8.523, 22.649], [1.998, 9.937, 20.769], [3.991, 0.076, 16.991], [3.975, 1.467, 18.879], [5.993, 2.747, 18.918], [5.993, 4.219, 16.943], [3.923, 0.006, 20.724], [3.974, 1.459, 22.702], [5.993, 2.848, 22.649], [5.993, 4.217, 20.76], [3.921, 5.575, 16.931], [3.974, 7.042, 18.876], [5.993, 8.431, 18.858], [5.993, 9.94, 16.939], [3.993, 5.512, 20.78], [3.974, 7.04, 22.702], [5.993, 8.455, 22.72], [5.993, 9.942, 20.773], [0.004, 0.076, 24.723], [0.02, 1.467, 26.611], [1.998, 2.81, 26.595], [1.998, 4.209, 24.68], [0.072, 0.006, 28.456], [0.021, 1.459, 30.434], [1.998, 2.915, 30.45], [1.998, 4.217, 28.498], [0.074, 5.575, 24.663], [0.021, 7.042, 26.608], [1.998, 8.501, 26.653], [1.998, 9.935, 24.668], [0.002, 5.512, 28.512], [0.021, 7.04, 30.434], [1.998, 8.523, 30.381], [1.998, 9.937, 28.501], [3.991, 0.076, 24.723], [3.975, 1.467, 26.611], [5.993, 2.747, 26.65], [5.993, 4.219, 24.675], [3.923, 0.006, 28.456], [3.974, 1.459, 30.434], [5.993, 2.848, 30.381], [5.993, 4.217, 28.492], [3.921, 5.575, 24.663], [3.974, 7.042, 26.608], [5.993, 8.431, 26.59], [5.993, 9.94, 24.671], [3.993, 5.512, 28.512], [3.974, 7.04, 30.434], [5.993, 8.455, 30.452], [5.993, 9.942, 28.505]]}, "superlattice_after_relaxing": {"cell_A": [[7.99, 0.0, 0.0], [0.0, 11.3, 0.0], [0.0, 0.0, 31.42]], "symbols": ["Si", "Ge", "Ge", "Ge", "Ge", "Ge", "Ge", "Ge", "Ge", "Ge", "Ge", "Ge", "Ge", "Ge", "Ge", "Ge", "Ge", "Ge", "Ge", "Ge", "Ge", "Ge", "Ge", "Ge", "Ge", "Ge", "Ge", "Ge", "Ge", "Ge", "Ge", "Ge", "Si", "Ge", "Ge", "Ge", "Ge", "Ge", "Ge", "Ge", "Ge", "Ge", "Ge", "Ge", "Ge", "Ge", "Ge", "Ge", "Ge", "Ge", "Ge", "Ge", "Ge", "Ge", "Ge", "Ge", "Ge", "Ge", "Ge", "Ge", "Ge", "Ge", "Ge", "Ge", "Zn", "S", "Zn", "S", "Zn", "Se", "Zn", "S", "Zn", "Se", "Zn", "Se", "Zn", "Se", "Zn", "S", "Zn", "S", "Zn", "Se", "Zn", "Se", "Zn", "S", "Zn", "Se", "Zn", "Se", "Zn", "Se", "Zn", "Se", "Zn", "S", "Zn", "S", "Zn", "Se", "Zn", "S", "Zn", "Se", "Zn", "Se", "Zn", "Se", "Zn", "S", "Zn", "S", "Zn", "Se", "Zn", "Se", "Zn", "S", "Zn", "Se", "Zn", "Se", "Zn", "Se", "Zn", "Se"], "positions_A": [[7.992, 11.361, 1.063], [-0.0, 1.556, 2.952], [1.991, 2.984, 2.998], [1.999, 4.302, 0.947], [0.001, 11.458, 4.974], [0.002, 1.555, 6.992], [1.993, 2.982, 7.001], [1.995, 4.386, 4.999], [0.002, 5.694, 1.115], [-0.001, 7.251, 2.999], [1.992, 8.663, 2.995], [1.956, 9.971, 0.933], [0.001, 5.804, 4.975], [0.002, 7.22, 6.969], [1.994, 8.64, 6.995], [1.997, 10.048, 5.0], [3.996, 11.328, 1.094], [3.998, 1.588, 2.985], [6.002, 2.989, 2.995], [5.993, 4.301, 0.942], [3.996, 11.458, 4.978], [3.994, 1.578, 6.971], [5.998, 2.979, 6.993], [5.998, 4.388, 4.997], [3.994, 5.697, 1.116], [3.998, 7.261, 2.993], [5.999, 8.669, 3.012], [6.038, 9.968, 0.947], [3.996, 5.806, 4.973], [3.995, 7.227, 6.972], [5.998, 8.637, 7.004], [5.995, 10.049, 5.015], [7.991, 11.466, 8.954], [-0.002, 1.543, 10.923], [1.993, 2.968, 10.992], [1.998, 4.395, 8.997], [0.002, 11.472, 12.951], [0.003, 1.479, 15.013], [1.999, 2.888, 14.89], [1.996, 4.428, 12.972], [0.001, 5.806, 8.96], [-0.001, 7.231, 10.94], [1.992, 8.645, 10.967], [1.969, 10.078, 8.979], [0.001, 5.84, 12.936], [0.012, 7.095, 15.023], [1.998, 8.512, 14.865], [1.997, 10.062, 12.968], [3.995, 11.463, 8.962], [3.998, 1.566, 10.961], [5.998, 2.974, 10.975], [5.993, 4.396, 8.983], [3.994, 11.472, 12.965], [3.993, 1.479, 15.025], [5.991, 2.863, 14.842], [5.995, 4.426, 12.954], [3.995, 5.808, 8.958], [3.997, 7.243, 10.93], [5.999, 8.651, 10.972], [6.023, 10.079, 8.983], [3.995, 5.841, 12.924], [3.983, 7.091, 15.017], [5.992, 8.49, 14.876], [5.994, 10.055, 12.983], [0.001, 0.043, 16.929], [0.02, 1.311, 18.921], [1.996, 2.643, 18.87], [1.997, 4.086, 16.952], [0.07, -0.15, 20.752], [0.018, 1.305, 22.723], [1.996, 2.754, 22.709], [1.996, 4.063, 20.763], [0.083, 5.536, 16.843], [0.023, 6.875, 18.904], [1.997, 8.323, 18.941], [1.998, 9.833, 16.983], [0.001, 5.354, 20.804], [0.02, 6.888, 22.718], [1.996, 8.364, 22.653], [1.997, 9.782, 20.774], [3.994, 0.042, 16.937], [3.974, 1.313, 18.925], [5.992, 2.577, 18.933], [5.993, 4.119, 16.975], [3.924, -0.151, 20.752], [3.975, 1.306, 22.719], [5.992, 2.694, 22.655], [5.992, 4.063, 20.763], [3.912, 5.535, 16.841], [3.971, 6.875, 18.902], [5.992, 8.248, 18.858], [5.992, 9.827, 16.968], [3.991, 5.355, 20.804], [3.973, 6.888, 22.718], [5.992, 8.3, 22.706], [5.992, 9.785, 20.757], [0.002, -0.085, 24.736], [0.02, 1.313, 26.623], [1.998, 2.649, 26.553], [1.997, 4.06, 24.658], [0.067, -0.172, 28.445], [0.008, 1.317, 30.45], [2.005, 2.85, 30.468], [1.996, 4.046, 28.441], [0.074, 5.424, 24.675], [0.02, 6.887, 26.625], [1.997, 8.34, 26.636], [1.996, 9.781, 24.661], [0.001, 5.327, 28.51], [0.012, 6.945, 30.394], [1.991, 8.502, 30.455], [1.999, 9.789, 28.462], [3.991, -0.086, 24.727], [3.974, 1.313, 26.607], [5.99, 2.587, 26.628], [5.993, 4.071, 24.669], [3.926, -0.162, 28.437], [3.986, 1.34, 30.401], [5.984, 2.833, 30.474], [5.994, 4.045, 28.464], [3.92, 5.423, 24.676], [3.974, 6.885, 26.628], [5.992, 8.274, 26.568], [5.992, 9.783, 24.654], [3.994, 5.333, 28.519], [3.987, 6.961, 30.402], [6.004, 8.44, 30.52], [5.99, 9.792, 28.462]]}, "run_times": ["r²SCAN+rVV10 relaxation of a strained layer in VASP, 2 runs (32 atoms): 2,093 to 2,300 s each on 16 vCPUs (AMD EPYC).", "r²SCAN and HSE06 levels of a strained layer in VASP, 2 runs (32 atoms): 1,327 to 3,986 s each on 16 vCPUs (AMD EPYC, Intel Xeon).", "r²SCAN levels of a strained layer, without and with spin–orbit coupling, in VASP, 2 runs (32 atoms): 731 to 894 s each on 16 vCPUs (AMD EPYC, Intel Xeon).", "r²SCAN relaxation of the superlattice in VASP (128 atoms): 3,761 s on 60 vCPUs (AMD EPYC)."]}